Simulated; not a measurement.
{"formula": "CaLa2YTe4", "space_group": "P2/m", "property": "electric field gradients and quadrupole couplings", "method": {"name": "r²SCAN+rVV10", "program": "dft", "known_error": "In our tests on 74 crystals, 83 quadrupole couplings of various elements lay typically 10% from the measured ones, and within 25% four times in five, though small ones can be far off."}, "notes": ["The gradients are for atoms at rest. Vzz is the tensor's principal value of largest size. A coupling is the size of eQVzz/h, for the isotope's tabulated quadrupole moment Q (Stone, IAEA, INDC(NDS)-0833, 2021). A site's number counts its element's sites in the structure's order.", "Spin–orbit coupling is left out, which can move the gradients at and beside Te. In our tests it moved some heavy elements' by next to nothing, and Bi's in Bi₂Se₃ by over half."], "caution": "Some of these results are doubtful; see the notes after them.", "values": {"sites": {"Ca": {"Vzz_1e21_V_per_m2": 0.04}, "La1": {"Vzz_1e21_V_per_m2": -0.59, "asymmetry": 0.25, "Vzz_axis": "along c", "isotope": "139La", "quadrupole_coupling_size_MHz": 2.95, "highest_NQR_line_MHz": 0.629}, "La2": {"Vzz_1e21_V_per_m2": 0.71, "asymmetry": 0.85, "Vzz_axis": "along b", "isotope": "139La", "quadrupole_coupling_size_MHz": 3.54, "highest_NQR_line_MHz": 0.7}, "Y": {"Vzz_1e21_V_per_m2": -0.53, "asymmetry": 0.04}, "Te1": {"Vzz_1e21_V_per_m2": -2.76, "asymmetry": 0.11}, "Te2": {"Vzz_1e21_V_per_m2": 2.21, "asymmetry": 0.29}}}, "structure": {"cell": {"a": 7.74, "b": 4.45, "c": 7.825, "beta": 108.9}, "sites": [["Ca", "1a", 0, 0, 0], ["La", "1f", 0, 0.5, 0.5], ["La", "1g", 0.5, 0, 0.5], ["Y", "1e", 0.5, 0.5, 0], ["Te", "2m", 0.2566, 0, 0.766], ["Te", "2n", 0.2468, 0.5, 0.2351]], "relaxed_in": "r²SCAN+rVV10", "starting_structure": "a calculated one from the Alexandria database"}, "ground_state": {"method": "r²SCAN+rVV10", "program": "dft", "energy_above_hull_meV_per_atom": 27, "magnetic_order": "none"}, "notes_on_the_results": {"notes": ["At Ca, Y, Te1 and Te2, a coarser mesh of k-points may change the gradient by up to a quarter, or by 0.04 × 10²¹ V/m² where it is small.", "At Ca the asymmetry comes out as 0.25, and 43Ca's coupling and highest NQR line as 0.037 and 0.008 MHz. Only Vzz is given as a value, and it shows only that the gradient is near zero, since in a metal so small a one may be mostly the k-mesh's noise.", "Where the asymmetry is near 1, Vzz's sign and axis say little."]}, "run_times": {"this_property": ["r²SCAN+rVV10 single point with electric field gradients, 2 runs (8 atoms): 25 s (686 k-points) and 41 s (1,458 k-points) on 16 vCPUs (AMD EPYC)."]}}